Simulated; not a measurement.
{"formula": "Ba2MnTe3", "space_group": "Pnma", "property": "vacancy", "of": {"defect": "Te vacancy", "site": ["Te", "4c", 0.186, 0.25, 0.7757], "charge": 0}, "method": {"name": "r²SCAN+rVV10 supercell, relaxed in a fixed cell", "program": "dft", "known_error": "In 25 pure metals the vacancy's energy was 0.3 eV from the measured one on average and up to 1.1 eV off, and five vacancies other than O's in compounds with a gap were 0.2 to 1.1 eV too low; no alloy or metallic compound was checked, and of magnetic compounds only two oxides, whose O vacancies were 0.3 and 0.9 eV too high."}, "notes": ["It is in an antiferromagnetic supercell of 96 atoms that repeats every 13.6 Å.", "In the compound the chemical potential of Te is at most its element's, and wherever it is lower, the vacancy costs less by as much.", "Only the neutral defect was calculated, though in a crystal with a gap a charged one may cost less.", "An element's sites are numbered in the order in which the structure lists them.", "The values leave out spin–orbit coupling.", "The remaining notes are on the crystal's structure and ground state.", "Without a U, the gap in r²SCAN+rVV10 of a compound with moments on an open d shell can be several times too narrow.", "With spin–orbit coupling a gap in r²SCAN+rVV10 is usually too narrow, so it needn't be nearer the real one than the gap without.", "r²SCAN+rVV10 can choose the wrong magnetic order, or give one to a crystal that really has none."], "caution": "The crystal's structure or ground state is in some doubt; see the notes after the results.", "structure": {"cell": {"a": 9.706, "b": 4.737, "c": 18.956}, "sites": [["Ba", "4c", 0.0805, 0.25, 0.2121], ["Ba", "4c", 0.2481, 0.25, 0.9583], ["Mn", "4c", 0.1309, 0.25, 0.6354], ["Te", "4c", -0.0001, 0.25, 0.3993], ["Te", "4c", 0.186, 0.25, 0.7757], ["Te", "4c", 0.3802, 0.25, 0.5714]], "relaxed_in": "r²SCAN+rVV10", "starting_structure": "a measured one from the Crystallography Open Database"}, "values": {"formation_energy_with_its_atom_put_in_its_element_eV": 3.95, "the_same_with_no_atom_moved_eV": 4.14, "element_as": "trigonal Te (space group P3_121)", "change_of_net_moment_muB": 0.0}, "ground_state": {"method": "r²SCAN+rVV10", "program": "dft", "energy_above_hull_meV_per_atom": 0, "magnetic_order": "antiferromagnetic"}, "notes_on_the_results": {"notes": ["Of the sites that DFT relaxed, the cheapest is Te2.", "Relaxing moves the nearest atom, Mn, by 0.42 Å inwards.", "The crystal's gap in r²SCAN+rVV10 is 1.54 eV, and the vacancy leaves 2.0 electrons in it, about 1.1 eV above the valence band.", "A learned potential (PET-OMat) gave DFT its first guesses, and found no other low minimum by pushing the atoms around this vacancy. DFT also started from the undistorted crystal, and that gave the form that counts. Also relaxed: Te3, 0.06 eV higher (its largest move is Ba's 0.23 Å and its highest filled level lies about 1.6 eV above the valence band); Te1, 0.09 eV higher (its largest move is Mn's 0.31 Å and its highest filled level lies about 0.7 eV above the valence band); Te2 from its first guess, 0.46 eV higher (its largest move is Mn's 1.32 Å, its shortest new contact is Mn–Te at 3.04 Å and its highest filled level lies about 1.6 eV above the valence band).", "The remaining notes are on the crystal's structure and ground state.", "The ground state's band edges weren't searched for again with spin–orbit coupling, so its gap with that may be too wide."]}, "run_times": {"this_property": ["The learned potential PET-OMat, relaxations of a supercell with a vacancy (95 atoms, 3 defect positions): 73 s on 16 vCPUs (AMD EPYC).", "r²SCAN+rVV10 relaxation in a fixed cell, 7 runs (2 k-points, spin-polarised): from 66 s (95 atoms, 2 steps) to 3.5 min (95 atoms, 7 steps) on 16 vCPUs (AMD EPYC), summing to 17 min.", "r²SCAN+rVV10 single point, 11 runs (spin-polarised): from 27 s (48 atoms, 4 k-points) to 2.9 min (95 atoms, 4 k-points) on 16 vCPUs (AMD EPYC), summing to 17 min.", "Together these used 9.3 vCPU-hours.", "Its runs, timed or not, include those on the perfect crystal, but not any shared ones behind its element's energy."]}}